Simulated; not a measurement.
{"formula": "Ni4Pt", "space_group": "I4/m", "property": "phonon spectrum", "method": {"name": "harmonic phonons by finite displacements in r²SCAN", "program": "The DFT code for the forces and phonopy 4.13 for the interpolation, with our own scripts for the force constants and sums", "known_error": "In our tests on crystals that r²SCAN makes magnetic metals, the highest optical frequency at Γ, without any longitudinal shift, was typically 4% from the measured one and at worst 19% (12 crystals), but it gave a stable ferromagnet (hcp Co) a large imaginary mode in two programs."}, "notes": ["The force constants are from frozen waves at 8 distinct wavevectors, on a superlattice that is at least 11 Å across.", "The electrons are smeared by 0.15 eV, which weakens any anomaly that comes from the Fermi surface.", "The sums over the modes are given whether or not the crystal survives to each temperature, and leave out anharmonicity, thermal expansion, the electrons' part and the spins' part.", "The k-points can move a metal's low modes far: in our tests a denser mesh raised one by half in one metal, and made a large imaginary one real in another.", "The spectrum is that of this magnetic state, and weak moments that the real metal lacks could hide an instability.", "An instability that the Fermi surface causes between the calculated wavevectors could be missed, as could a weak one to a uniform strain.", "The Debye temperature is that of a Debye spectrum with the same mean frequency, and can lie far from the usual one, which rests on the sound waves.", "The dispersion's lines are in the reciprocal axes of the conventional cell, and run from Γ up to the wave that doubles the primitive cell. A point with * is interpolated, which is least sure for the lowest branches, and can make a real mode imaginary.", "Wavevectors q are in the reciprocal axes of the conventional cell. After ≡ comes the shortest equivalent one.", "The values leave out spin–orbit coupling.", "The remaining notes are on the crystal's structure and ground state.", "r²SCAN can give a metal moments that are too large, or that the real one lacks, and can choose the wrong order."], "values": {"has_imaginary_modes": false, "highest_frequency_cm-1": 273, "optical_frequencies_at_gamma_cm-1": [158, 161, 161, 194, 213, 218, 218, 224, 241, 243, 243, 255], "frequencies_at_zone_boundary_cm-1": {"q = (1/2, 1/2, 0)": [84, 94, 133, 136, 153, 181, 183, 197, 199, 223, 224, 224, 231, 234, 269], "q = (1/2, 0, 1/2)": [92, 106, 115, 153, 153, 174, 177, 185, 191, 217, 226, 244, 245, 246, 273], "q = (0, 0, 1) ≡ (1, 0, 0)": [113, 114, 114, 167, 179, 192, 192, 194, 196, 196, 232, 232, 248, 257, 265]}, "dispersion_cm-1": {"(ζ, 0, 0)": {"ζ = 0": [0, 0, 0, 158, 161, 161, 194, 213, 218, 218, 224, 241, 243, 243, 255], "ζ = 1/4*": [43, 45, 70, 152, 160, 162, 192, 210, 211, 214, 232, 233, 245, 248, 256], "ζ = 1/2*": [80, 84, 113, 154, 161, 167, 187, 201, 206, 206, 223, 243, 246, 252, 258], "ζ = 3/4*": [105, 107, 113, 164, 172, 188, 189, 194, 197, 202, 222, 236, 252, 258, 260], "ζ = 1": [113, 114, 114, 167, 179, 192, 192, 194, 196, 196, 232, 232, 248, 257, 265]}, "(ζ, ζ, 0)": {"ζ = 0": [0, 0, 0, 158, 161, 161, 194, 213, 218, 218, 224, 241, 243, 243, 255], "ζ = 1/8*": [29, 32, 51, 157, 159, 160, 193, 211, 212, 218, 227, 237, 241, 249, 255], "ζ = 1/4*": [55, 61, 97, 148, 159, 161, 190, 204, 206, 220, 230, 232, 236, 249, 260], "ζ = 3/8*": [76, 84, 127, 138, 156, 170, 185, 199, 202, 222, 226, 229, 231, 240, 266], "ζ = 1/2": [84, 94, 133, 136, 153, 181, 183, 197, 199, 223, 224, 224, 231, 234, 269]}, "(0, 0, ζ)": {"ζ = 0": [0, 0, 0, 158, 161, 161, 194, 213, 218, 218, 224, 241, 243, 243, 255], "ζ = 1/4*": [68, 68, 103, 153, 153, 163, 190, 191, 200, 200, 232, 235, 250, 250, 258], "ζ = 1/2*": [103, 103, 116, 152, 152, 175, 175, 180, 180, 207, 218, 246, 256, 256, 266], "ζ = 3/4*": [108, 108, 108, 167, 167, 173, 173, 193, 193, 195, 245, 246, 246, 252, 264], "ζ = 1": [113, 114, 114, 167, 179, 192, 192, 194, 196, 196, 232, 232, 248, 257, 265]}}, "density_of_states": {"bin_width_cm-1": 20, "percent_of_modes": [0, 0, 1, 2, 8, 8, 1, 10, 12, 15, 9, 11, 17, 5]}, "mean_frequency_cm-1": 185, "mean_frequency_by_element_cm-1": {"Ni": 199, "Pt": 128}, "debye_temperature_of_the_mean_frequency_K": 355, "widest_gap_cm-1": 0, "zero_point_energy_meV_per_atom": 34.4, "vibrational_free_energy_meV_per_atom": {"50 K": 34, "100 K": 32, "200 K": 16, "298 K": -11, "600 K": -134, "1000 K": -357}, "vibrational_entropy_J_per_K_mol_atoms": {"50 K": 1.9, "100 K": 8.5, "200 K": 21.2, "298 K": 30.1, "600 K": 46.9, "1000 K": 59.5}, "isochoric_heat_capacity_J_per_K_mol_atoms": {"50 K": 5.0, "100 K": 14.3, "200 K": 21.4, "298 K": 23.2, "600 K": 24.5, "1000 K": 24.8}, "isochoric_specific_heat_at_298_K_J_per_g_K": 0.27, "mean_on_site_force_constant_N_per_m": {"Ni": 145, "Pt": 224}, "rms_displacement_along_one_axis_at_298_K_Å": {"Ni": 0.068, "Pt": 0.061}, "rms_displacement_along_one_axis_at_0_K_Å": {"Ni": 0.04, "Pt": 0.028}, "rms_displacement_by_axis_at_298_K_Å": {"Ni": {"c": 0.068, "perpendicular to c": 0.068}, "Pt": {"c": 0.061, "perpendicular to c": 0.061}}}, "structure": {"cell": {"a": 5.677, "c": 3.602}, "sites": [["Ni", "8h", 0.1949, 0.404, 0], ["Pt", "2a", 0, 0, 0]], "relaxed_in": "r²SCAN", "starting_structure": "a calculated one from the Alexandria database"}, "ground_state": {"method": "r²SCAN", "program": "dft", "energy_above_hull_meV_per_atom": 5, "magnetic_order": "ferromagnetic"}, "notes_on_the_results": {"notes": ["The zone's boundary is listed only where a wave doubles the cell. The softest mode there has 74% of its kinetic energy on Pt and 26% on Ni, and moves the atoms mostly perpendicular to c. Pt moves furthest.", "The spectrum has no gap wider than 6 cm⁻¹.", "The forces are those of its calculated ferromagnetic order at 0 K."]}, "run_times": {"this_property": ["r²SCAN single point, 43 runs (spin-polarised): from 56 s (5 atoms, 1,728 k-points) to 15 min (30 atoms, 288 k-points) on 16 vCPUs, summing to 3.2 h.", "phonopy, phonon spectrum and thermal properties from given force constants (5 atoms): 2 s on 4 vCPUs (AMD EPYC).", "phonopy, phonon density of states from given force constants (5 atoms): 1 s on 4 vCPUs (AMD EPYC).", "phonopy, phonon dispersion from given force constants (5 atoms): 2 s on 4 vCPUs (AMD EPYC).", "Together these used 51 vCPU-hours."]}}